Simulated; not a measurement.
{"series": "Al(CH2CHCH2)I2*, on the clean faces of conductors", "what_changes": "the face", "about": "These values are gathered from the members' own records, and the series may have further members that aren't given here. A pair of members is compared in the methods that have both. The methods disagree on it if two put it in opposite orders, each by more than any stated margin, and it's otherwise too close to tell if one is within that margin. Signs are counted likewise. A percentage is null where the mean size is within the margin. Agreement between methods doesn't show that they're right.", "quantities": [{"quantity": "the energy of Al(CH2CHCH2)I2(g) → Al(CH2CHCH2)I2*, in eV", "methods_and_checks": ["Plane-wave PAW DFT. rev-vdW-DF2 made the structures and vibrations, from starts that learned potentials proposed, and r²SCAN+rVV10, optB88-vdW and RPBE are single points on those structures. optB88-vdW is close kin to rev-vdW-DF2, so their agreement shows little, and RPBE has no dispersion, so it binds large fragments too weakly. A star marks what is adsorbed. Each fragment is alone in its cell on a clean face, where a film that grows is crowded and rough. Energies are electronic, with no zero-point energy unless they say so. Against 9 binding energies of H, O and small molecules on Ru, Rh and Ir, derived from measurements, the mean absolute error was 0.33 eV (29% of the mean size) in rev-vdW-DF2, 0.49 (43%) in r²SCAN+rVV10, 0.33 (29%) in optB88-vdW and 0.29 (25%) in RPBE. In rev-vdW-DF2, all of them were too strong. RPBE's error is mostly that of NH₃ and two alkanes, which it binds too weakly or not at all. In rev-vdW-DF2, 7 differences between them of over 0.2 eV (0.61 on average) were 25% off, and 100% had the right sign. So rev-vdW-DF2 missed our pass mark (0.2 eV and 25%, with differences under 50% off and 85% right in sign). Trends between faces are barely tested. No measured case had a halogen, a precursor or a large ligand, or was on Mo or a compound. In all 26 whole reactions that were checked against tabulated enthalpies (of metal halides, carbonyls and RuO₄), all four methods put the way from the gaseous precursor to the film too far uphill, by a mean 1.6 to 1.9 eV a molecule (47% to 57% of the mean size). Their spread doesn't show this error, and how it's shared among the steps is unknown."], "members": [{"member": "CoAl(110)", "note": "In DFT 2 of its 5 starts didn't stay whole, and the lowest of those became Al(CH2CHCH2)I* + I*, so this minimum may be a high and short-lived one, whose energy is no guide to how strongly the face binds it.", "rev-vdW-DF2": -3.63, "r²SCAN+rVV10": -4.12, "optB88-vdW": -3.29, "RPBE": -1.49}, {"member": "IrAl(110)", "rev-vdW-DF2": -3.72, "r²SCAN+rVV10": -4.19, "optB88-vdW": -3.56, "RPBE": -1.94}, {"member": "NiAl(100)", "rev-vdW-DF2": -3.76, "r²SCAN+rVV10": -3.93, "optB88-vdW": -3.83, "RPBE": -2.22}, {"member": "NiAl(110)", "note": "It is 0.22 eV higher in rev-vdW-DF2 in the lowest pose found with no bond past the usual limit. In DFT 1 of its 6 starts didn't stay whole, and the lowest of those became Al(CH2CHCH2)I* + I*, so this minimum may be a high and short-lived one, whose energy is no guide to how strongly the face binds it.", "rev-vdW-DF2": -2.32, "r²SCAN+rVV10": -2.59, "optB88-vdW": -2.27, "RPBE": -0.79}, {"member": "Ni₂Al₃(10-11)", "rev-vdW-DF2": -3.3, "r²SCAN+rVV10": -3.37, "optB88-vdW": -3.37, "RPBE": -1.98}, {"member": "RhAl(110)", "note": "In DFT 1 of its 5 starts didn't stay whole, and the lowest of those became Al(CH2CHCH2)* + 2 I*, so this minimum may be a high and short-lived one, whose energy is no guide to how strongly the face binds it.", "rev-vdW-DF2": -3.51, "r²SCAN+rVV10": -3.86, "optB88-vdW": -3.42, "RPBE": -1.79}], "agreement": {"margin": 0.05, "all methods but RPBE": {"on_each_member's_sign": {"agree": 6, "disagree": 0}, "on_each_pair's_order": {"agree": 10, "disagree": 4, "too_close_to_tell": 1}}, "all methods": {"on_each_member's_sign": {"agree": 6, "disagree": 0}, "on_each_pair's_order": {"agree": 9, "disagree": 5, "too_close_to_tell": 1}}, "r²SCAN+rVV10 against rev-vdW-DF2": {"on_each_member's_sign": {"agree": 6, "disagree": 0}, "on_each_pair's_order": {"agree": 13, "disagree": 1, "too_close_to_tell": 1}, "mean_difference": -0.303, "mean_absolute_difference_as_percent_of_the_mean_size": 9.0, "mean_absolute_difference_in_changes_between_members_as_percent_of_their_mean_size": 35.9}, "optB88-vdW against rev-vdW-DF2": {"on_each_member's_sign": {"agree": 6, "disagree": 0}, "on_each_pair's_order": {"agree": 11, "disagree": 2, "too_close_to_tell": 2}, "mean_difference": 0.0833, "mean_absolute_difference_as_percent_of_the_mean_size": 3.9, "mean_absolute_difference_in_changes_between_members_as_percent_of_their_mean_size": 32.4}, "RPBE against rev-vdW-DF2": {"on_each_member's_sign": {"agree": 6, "disagree": 0}, "on_each_pair's_order": {"agree": 10, "disagree": 3, "too_close_to_tell": 2}, "mean_difference": 1.67, "mean_absolute_difference_as_percent_of_the_mean_size": 49.6, "mean_absolute_difference_in_changes_between_members_as_percent_of_their_mean_size": 58.6}}}]}